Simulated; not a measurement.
{"material": "amorphous Al₀.₇Tm₀.₃O₁.₅ on monolayer WSe₂", "family": "amorphous insulators on monolayer channels", "design": {"channel": "WSe2", "host": "Al", "guest": "Tm", "share": 0.3, "nitrogen": 0}, "what": "one periodic stack of amorphous Al₀.₇Tm₀.₃O₁.₅ and monolayer WSe₂, with two interfaces", "formula": "Al38Tm16W12H8O85Se24", "method": "A stack is periodic, with one perfect trigonal prismatic sheet of 12 formula units between the two faces of a film of the insulator. The film was melted and quenched alone by the learned potential PET-MAD, with every mass set to 25 u, and four hydrogens on each face, which extra anions balance (two H₂O in an oxide). Restraints kept it within 21 Å, the anions apart, and each hydrogen on an anion near its face. That potential, with D3's dispersion, laid the sheet on the film and set the stack's height. Then r²SCAN+rVV10 relaxed its atoms for up to about eight steps at Γ, and r²SCAN at one other k-point lined up the sheet and the film's middle by the potentials at their atoms. The insulator's edges are medians over 6 cells of the glass alone, which PET-MAD quenched and r²SCAN relaxed. They are from PBE0 with 1/ε∞ of exact exchange, in one snapshot of PET-MAD's zero-point and 300 K vibrations. The sheet is cut from the 2H crystal, as r²SCAN+rVV10 relaxes that. Its edges are the free sheet's in HSE06, each moved as spin–orbit coupling moves r²SCAN's. The code is our DFT code, but for the crystal, the spin–orbit shifts and the glass's ε∞, which are VASP's.", "check_against_measurements": {"summary": "This method failed its check, against 20 barriers for holes by photoemission on MoS₂ and WS₂ of one or more layers. A change of insulator was 1.31 eV off (root mean square), where 0.5 was allowed and predicting no change gives 1.28. The values were 1.0 eV off, and the worst, one each of TiO₂ and ZnO, 2.5 eV. Three changes of channel on silica were 0.95 eV off, against 0.57. Six conduction edges by internal photoemission were from 0.4 eV too low to 1.4 eV too high. These figures are from before hydrogen was tethered to the anions in the melt. The channel's gap, which the barrier for electrons subtracts, is unchecked, as are the density, the permittivity and the bonds.", "properties": {}}, "known_limit": "Where our DFT code holds a lanthanide's 4f shell in the core, it uses pslibrary's PAW files with an added f projector. That projector was set by agreement with VASP, so a repeat in VASP isn't wholly independent.", "caveats": ["The barriers rest on the dipoles of the film's faces, which the potential and the assumed amount of hydrogen set, and the standard errors leave that out. The potential feels no long-range field, and nothing keeps a film unpolarised. So a stack's barriers are for the film's middle, between faces whose own can differ by 2 eV. An insulator that is grown on a sheet may meet it quite differently, and its screening of the sheet's gap isn't included.", "A stack has a gap if r²SCAN gives it over 0.3 eV at its one k-point. The others are averaged in, and the mean is unsound if they are the majority.", "The learned potential treated Tm as Lu. DFT has Tm with its 4f shell in the core, so the edges leave out any 4f levels.", "By our own rule, a cell is partly crystallised if its cations' strongest Bragg peak is over half a perfect crystal's. Glassy ones have 0.15 to 0.4 of it, and some lie between.", "The hybrid's gaps of these glasses can miss those of real films by about 2 eV either way. Silica's is 9.9 eV against a measured 8.9 (Afanas'ev and Stesmans, 2000).", "The quick quench leaves defects in some films, such as molecules of water, or silicon with under four anions."], "this_stack": {"electron_barrier_ev": 2.164, "hole_barrier_ev": 2.626, "r2scan_gap_at_one_k_point_ev": 2.285}, "mean_of_all_stacks": {"electron_barrier_ev": 1.728, "hole_barrier_ev": 3.062, "percent_with_a_gap": 100.0}, "partly_crystallised": false, "strongest_bragg_peak_of_the_cations": 0.172, "closest_pair_across_without_hydrogen": {"atoms": "Se–O", "angstrom": 3.15}, "hydrogens_on_no_anion": 0, "oxygens_with_two_or_more_hydrogens": 0, "quench_ps": 14.1, "structure_from_learned_potential": {"lattice_angstrom": [[11.424, 0.0, 0.0], [-5.712, 9.894, 0.0], [0.0, 0.0, 25.445]], "sites_fractional": [["W", 0.1535, 0.656, 0.0609], ["Se", 0.8212, 0.3243, 0.9968], ["Se", 0.821, 0.3234, 0.1267], ["W", 0.3205, 0.99, 0.0616], ["Se", 0.9869, 0.6573, 0.996], ["Se", 0.9879, 0.6564, 0.1271], ["W", 0.1535, 0.1565, 0.0615], ["Se", 0.8229, 0.8248, 0.9952], ["Se", 0.8189, 0.8227, 0.1265], ["W", 0.3184, 0.488, 0.0595], ["Se", 0.9879, 0.1566, 0.9958], ["Se", 0.9868, 0.1565, 0.1268], ["W", 0.4881, 0.8252, 0.0596], ["Se", 0.1522, 0.4893, 0.9949], ["Se", 0.1551, 0.4902, 0.1262], ["W", 0.4876, 0.3237, 0.0611], ["Se", 0.1529, 0.9884, 0.9972], ["Se", 0.1538, 0.99, 0.1272], ["W", 0.656, 0.6569, 0.0598], ["Se", 0.3201, 0.3207, 0.9953], ["Se", 0.3208, 0.3246, 0.126], ["W", 0.8206, 0.99, 0.0611], ["Se", 0.4875, 0.6566, 0.9944], ["Se", 0.4868, 0.6561, 0.1223], ["W", 0.6538, 0.1562, 0.0616], ["Se", 0.3197, 0.824, 0.9953], ["Se", 0.3216, 0.8229, 0.1254], ["W", 0.821, 0.4911, 0.0616], ["Se", 0.4864, 0.1558, 0.9964], ["Se", 0.4876, 0.1572, 0.1267], ["W", 0.9864, 0.8226, 0.062], ["Se", 0.6548, 0.4889, 0.9953], ["Se", 0.6538, 0.4912, 0.1263], ["W", 0.9881, 0.3235, 0.0613], ["Se", 0.6555, 0.992, 0.9952], ["Se", 0.6533, 0.9891, 0.1263], ["O", 0.9055, 0.9811, 0.2962], ["O", 0.8564, 0.3326, 0.4497], ["Al", 0.6069, 0.488, 0.6697], ["O", 0.8303, 0.287, 0.6273], ["Al", 0.7581, 0.106, 0.7376], ["O", 0.655, 0.7351, 0.7283], ["Al", 0.2609, 0.0562, 0.8236], ["Al", 0.4292, 0.0636, 0.4511], ["O", 0.2753, 0.7135, 0.3472], ["O", 0.7721, 0.8, 0.5153], ["O", 0.1267, 0.4484, 0.6518], ["O", 0.3436, 0.0023, 0.5106], ["Al", 0.7554, 0.2769, 0.8315], ["O", 0.6447, 0.8705, 0.4335], ["Tm", 0.7223, 0.0757, 0.6008], ["O", 0.3714, 0.8503, 0.7242], ["O", 0.3415, 0.5472, 0.5846], ["Tm", 0.1232, 0.7372, 0.4416], ["Tm", 0.4276, 0.7578, 0.4083], ["Al", 0.93, 0.6166, 0.6915], ["O", 0.0565, 0.0462, 0.3935], ["O", 0.0717, 0.8713, 0.4766], ["O", 0.7235, 0.4716, 0.389], ["O", 0.1173, 0.3339, 0.8373], ["Tm", 0.6129, 0.3933, 0.4792], ["O", 0.3738, 0.9894, 0.8139], ["O", 0.3281, 0.7963, 0.257], ["Tm", 0.3649, 0.7979, 0.8028], ["Al", 0.9555, 0.8181, 0.7791], ["Al", 0.3517, 0.4174, 0.5464], ["Al", 0.3617, 0.4486, 0.4349], ["O", 0.7457, 0.7012, 0.2983], ["O", 0.9514, 0.4784, 0.7149], ["O", 0.7645, 0.3946, 0.5373], ["Tm", 0.2725, 0.3642, 0.314], ["O", 0.0307, 0.3909, 0.5411], ["Tm", 0.3173, 0.4213, 0.6644], ["O", 0.5493, 0.2347, 0.3348], ["O", 0.5183, 0.7222, 0.3314], ["O", 0.6883, 0.8304, 0.6265], ["Al", 0.7722, 0.7692, 0.6758], ["Al", 0.8178, 0.8785, 0.5774], ["O", 0.6269, 0.0279, 0.5259], ["O", 0.8889, 0.8062, 0.618], ["O", 0.6318, 0.3575, 0.6424], ["O", 0.8131, 0.0792, 0.3648], ["O", 0.0893, 0.7606, 0.677], ["Al", 0.165, 0.4947, 0.5836], ["O", 0.9675, 0.6709, 0.7687], ["Al", 0.0033, 0.5406, 0.781], ["O", 0.3055, 0.6369, 0.8698], ["Al", 0.3724, 0.6839, 0.2875], ["Al", 0.3671, 0.3407, 0.7684], ["O", 0.4945, 0.6613, 0.2414], ["Al", 0.8394, 0.4118, 0.3941], ["Al", 0.2053, 0.1579, 0.607], ["O", 0.655, 0.0279, 0.6847], ["O", 0.0347, 0.268, 0.316], ["O", 0.9261, 0.8687, 0.7144], ["O", 0.5332, 0.7667, 0.8004], ["O", 0.4946, 0.0545, 0.6128], ["Al", 0.0237, 0.1147, 0.3375], ["Al", 0.4809, 0.9594, 0.6741], ["Al", 0.1862, 0.0205, 0.3603], ["O", 0.3679, 0.239, 0.632], ["O", 0.5283, 0.7629, 0.5425], ["O", 0.379, 0.4861, 0.8007], ["O", 0.4921, 0.9878, 0.3996], ["O", 0.1085, 0.9819, 0.7877], ["O", 0.6662, 0.1755, 0.778], ["O", 0.2525, 0.3709, 0.4893], ["O", 0.9074, 0.4143, 0.8254], ["O", 0.5346, 0.5648, 0.6336], ["Al", 0.5122, 0.7033, 0.6081], ["O", 0.9014, 0.0951, 0.4702], ["Al", 0.4852, 0.1895, 0.6431], ["Tm", 0.2439, 0.6812, 0.6764], ["O", 0.3261, 0.0768, 0.4037], ["Al", 0.9196, 0.4312, 0.5067], ["O", 0.464, 0.3779, 0.4165], ["Al", 0.0476, 0.6773, 0.5752], ["O", 0.2996, 0.9795, 0.3112], ["O", 0.4673, 0.1091, 0.7043], ["O", 0.7708, 0.6075, 0.6875], ["O", 0.8921, 0.0568, 0.5787], ["O", 0.1244, 0.8572, 0.5831], ["Al", 0.4843, 0.125, 0.7713], ["Al", 0.5547, 0.377, 0.3599], ["O", 0.2422, 0.0895, 0.8874], ["O", 0.2218, 0.2752, 0.7296], ["O", 0.9176, 0.5615, 0.6193], ["O", 0.188, 0.6589, 0.5896], ["O", 0.1093, 0.0508, 0.6573], ["O", 0.4811, 0.6176, 0.4523], ["O", 0.1894, 0.1495, 0.3156], ["Al", 0.6124, 0.7546, 0.4869], ["O", 0.4944, 0.4479, 0.7237], ["O", 0.8228, 0.7962, 0.8179], ["O", 0.2653, 0.4574, 0.383], ["Tm", 0.4201, 0.8751, 0.5468], ["O", 0.0473, 0.6538, 0.2918], ["O", 0.0066, 0.6111, 0.5099], ["Al", 0.5748, 0.62, 0.2924], ["Tm", 0.7191, 0.0936, 0.4477], ["Al", 0.7794, 0.4012, 0.6047], ["O", 0.3118, 0.769, 0.4705], ["O", 0.8045, 0.0106, 0.7756], ["Tm", 0.0504, 0.2121, 0.5217], ["O", 0.9912, 0.5693, 0.395], ["O", 0.3972, 0.2137, 0.7929], ["Al", 0.7129, 0.8364, 0.7876], ["Al", 0.8521, 0.2018, 0.3153], ["O", 0.0992, 0.8343, 0.3644], ["Al", 0.4391, 0.0722, 0.3518], ["Al", 0.2383, 0.4986, 0.8243], ["O", 0.7536, 0.1335, 0.2599], ["O", 0.8656, 0.354, 0.3352], ["Al", 0.1799, 0.9621, 0.5266], ["Al", 0.4901, 0.622, 0.7525], ["Tm", 0.8928, 0.6744, 0.3442], ["O", 0.3637, 0.5985, 0.7075], ["Al", 0.2025, 0.8003, 0.3101], ["O", 0.8232, 0.7772, 0.3967], ["Tm", 0.7344, 0.8641, 0.3515], ["O", 0.204, 0.3074, 0.5915], ["O", 0.4944, 0.4516, 0.3117], ["O", 0.2446, 0.5158, 0.278], ["O", 0.436, 0.8072, 0.631], ["Al", 0.9601, 0.3534, 0.6755], ["Al", 0.0503, 0.8779, 0.6469], ["O", 0.5826, 0.2069, 0.4591], ["Tm", 0.0326, 0.0927, 0.7326], ["O", 0.1789, 0.5952, 0.7854], ["O", 0.1532, 0.0927, 0.5435], ["O", 0.6566, 0.2127, 0.8847], ["O", 0.9254, 0.214, 0.7141], ["Tm", 0.0874, 0.504, 0.3296], ["Tm", 0.9247, 0.9213, 0.4538], ["O", 0.4952, 0.4131, 0.5339], ["H", 0.9321, 0.9463, 0.2672], ["H", 0.6966, 0.1701, 0.2512], ["H", 0.3343, 0.8185, 0.2202], ["H", 0.4736, 0.6288, 0.2056], ["H", 0.6871, 0.2505, 0.9192], ["H", 0.1581, 0.0829, 0.8972], ["H", 0.3725, 0.6448, 0.8948], ["H", 0.0313, 0.3212, 0.8482]]}, "structure_after_r2scan": {"lattice_angstrom": [[11.424, 0.0, 0.0], [-5.712, 9.894, 0.0], [0.0, 0.0, 25.445]], "sites_fractional": [["W", 0.0651, 0.5832, 0.0621], ["Se", 0.732, 0.2494, 0.9975], ["Se", 0.7318, 0.2505, 0.1282], ["W", 0.2318, 0.9171, 0.062], ["Se", 0.8982, 0.5831, 0.9966], ["Se", 0.8988, 0.5836, 0.1279], ["W", 0.0647, 0.083, 0.0622], ["Se", 0.7324, 0.751, 0.9962], ["Se", 0.7317, 0.7496, 0.1278], ["W", 0.229, 0.4146, 0.0615], ["Se", 0.898, 0.0833, 0.9967], ["Se", 0.8985, 0.0831, 0.1284], ["W", 0.3978, 0.7514, 0.0617], ["Se", 0.0634, 0.4161, 0.9961], ["Se", 0.065, 0.4168, 0.1283], ["W", 0.3982, 0.2497, 0.0621], ["Se", 0.0647, 0.9163, 0.9965], ["Se", 0.065, 0.9165, 0.1279], ["W", 0.5662, 0.5835, 0.0615], ["Se", 0.2314, 0.2492, 0.9963], ["Se", 0.2312, 0.25, 0.1277], ["W", 0.7317, 0.9167, 0.0624], ["Se", 0.398, 0.5832, 0.9965], ["Se", 0.3963, 0.5819, 0.1254], ["W", 0.5647, 0.0831, 0.0627], ["Se", 0.2309, 0.7505, 0.9961], ["Se", 0.2314, 0.7504, 0.1277], ["W", 0.7318, 0.417, 0.0625], ["Se", 0.3994, 0.0836, 0.9965], ["Se", 0.3978, 0.0832, 0.1282], ["W", 0.8982, 0.7501, 0.0621], ["Se", 0.5651, 0.4159, 0.9963], ["Se", 0.5648, 0.4171, 0.1278], ["W", 0.8989, 0.25, 0.0627], ["Se", 0.5656, 0.9177, 0.9966], ["Se", 0.5645, 0.916, 0.1281], ["O", 0.9308, 0.0075, 0.2973], ["O", 0.8768, 0.3541, 0.4483], ["Al", 0.6277, 0.5017, 0.6705], ["O", 0.8511, 0.3014, 0.6268], ["Al", 0.7794, 0.1226, 0.7394], ["O", 0.6748, 0.7481, 0.7289], ["Al", 0.2765, 0.0673, 0.8257], ["Al", 0.4502, 0.0797, 0.4519], ["O", 0.2981, 0.7319, 0.3455], ["O", 0.7995, 0.8216, 0.5153], ["O", 0.1471, 0.4632, 0.6514], ["O", 0.3619, 0.0114, 0.5102], ["Al", 0.7652, 0.3061, 0.8308], ["O", 0.664, 0.8848, 0.4337], ["Tm", 0.7395, 0.086, 0.602], ["O", 0.3911, 0.866, 0.7255], ["O", 0.3637, 0.5623, 0.5849], ["Tm", 0.1504, 0.7552, 0.4405], ["Tm", 0.4439, 0.7563, 0.4081], ["Al", 0.9512, 0.632, 0.6915], ["O", 0.0822, 0.0638, 0.3899], ["O", 0.0956, 0.8879, 0.4755], ["O", 0.7505, 0.4957, 0.3865], ["O", 0.1334, 0.3456, 0.8359], ["Tm", 0.6376, 0.4122, 0.4785], ["O", 0.3909, 0.0022, 0.8156], ["O", 0.3528, 0.8177, 0.2541], ["Tm", 0.3834, 0.8107, 0.8044], ["Al", 0.9744, 0.8318, 0.7798], ["Al", 0.3735, 0.4328, 0.5463], ["Al", 0.3914, 0.4678, 0.4365], ["O", 0.7736, 0.7298, 0.296], ["O", 0.971, 0.4929, 0.7147], ["O", 0.7882, 0.4135, 0.5372], ["Tm", 0.3046, 0.3943, 0.3169], ["O", 0.0534, 0.4096, 0.5404], ["Tm", 0.3374, 0.4343, 0.6646], ["O", 0.5781, 0.2552, 0.3357], ["O", 0.5449, 0.7461, 0.3287], ["O", 0.7122, 0.8499, 0.6276], ["Al", 0.7916, 0.7825, 0.6761], ["Al", 0.8416, 0.896, 0.578], ["O", 0.6453, 0.0415, 0.527], ["O", 0.9097, 0.8204, 0.6183], ["O", 0.6529, 0.3719, 0.6425], ["O", 0.8034, 0.0965, 0.3636], ["O", 0.1102, 0.776, 0.6771], ["Al", 0.1876, 0.5123, 0.5834], ["O", 0.988, 0.6856, 0.7688], ["Al", 0.0222, 0.5546, 0.781], ["O", 0.3206, 0.6459, 0.8695], ["Al", 0.3996, 0.7081, 0.2852], ["Al", 0.3847, 0.3535, 0.7688], ["O", 0.5207, 0.6847, 0.2379], ["Al", 0.8641, 0.4323, 0.3915], ["Al", 0.2259, 0.1725, 0.6066], ["O", 0.6755, 0.0446, 0.6866], ["O", 0.0636, 0.2884, 0.3217], ["O", 0.9455, 0.8829, 0.7148], ["O", 0.5532, 0.7811, 0.8008], ["O", 0.5111, 0.0675, 0.6146], ["Al", 0.0653, 0.1375, 0.3329], ["Al", 0.5013, 0.9755, 0.676], ["Al", 0.2167, 0.0412, 0.3592], ["O", 0.3877, 0.2546, 0.6328], ["O", 0.5536, 0.7796, 0.5441], ["O", 0.3978, 0.4998, 0.8008], ["O", 0.51, 0.0015, 0.4018], ["O", 0.1255, 0.9962, 0.7889], ["O", 0.685, 0.1883, 0.7803], ["O", 0.2753, 0.3867, 0.4887], ["O", 0.9253, 0.4295, 0.826], ["O", 0.5588, 0.583, 0.635], ["Al", 0.5354, 0.7198, 0.6095], ["O", 0.9235, 0.1146, 0.4679], ["Al", 0.505, 0.2045, 0.6447], ["Tm", 0.2645, 0.696, 0.6774], ["O", 0.3525, 0.0993, 0.4038], ["Al", 0.9422, 0.4503, 0.5058], ["O", 0.4872, 0.3945, 0.4142], ["Al", 0.0697, 0.6931, 0.5752], ["O", 0.3309, 0.0018, 0.311], ["O", 0.4889, 0.1273, 0.7066], ["O", 0.7915, 0.6213, 0.6882], ["O", 0.9141, 0.0742, 0.5785], ["O", 0.1454, 0.8729, 0.5832], ["Al", 0.5014, 0.1394, 0.774], ["Al", 0.5821, 0.399, 0.3581], ["O", 0.2483, 0.0846, 0.8907], ["O", 0.2402, 0.2897, 0.7298], ["O", 0.9398, 0.577, 0.6193], ["O", 0.2115, 0.6769, 0.5897], ["O", 0.1294, 0.0659, 0.6569], ["O", 0.5136, 0.6325, 0.4553], ["O", 0.2299, 0.1773, 0.3142], ["Al", 0.6389, 0.7754, 0.4884], ["O", 0.5137, 0.4589, 0.724], ["O", 0.8413, 0.8086, 0.8185], ["O", 0.3097, 0.5015, 0.3849], ["Tm", 0.4378, 0.8851, 0.5474], ["O", 0.0734, 0.6792, 0.2892], ["O", 0.0308, 0.6298, 0.5093], ["Al", 0.6031, 0.6458, 0.2892], ["Tm", 0.7351, 0.1095, 0.4469], ["Al", 0.8007, 0.4164, 0.6047], ["O", 0.3336, 0.7755, 0.4709], ["O", 0.826, 0.0248, 0.7757], ["Tm", 0.07, 0.2296, 0.5214], ["O", 0.0167, 0.5893, 0.3923], ["O", 0.4098, 0.2249, 0.7948], ["Al", 0.7328, 0.8504, 0.788], ["Al", 0.879, 0.2216, 0.3155], ["O", 0.1281, 0.8554, 0.3634], ["Al", 0.4681, 0.0929, 0.3531], ["Al", 0.2548, 0.51, 0.823], ["O", 0.8212, 0.168, 0.2519], ["O", 0.8908, 0.3761, 0.332], ["Al", 0.2003, 0.9768, 0.5265], ["Al", 0.5098, 0.6366, 0.7532], ["Tm", 0.9173, 0.6983, 0.3423], ["O", 0.3841, 0.6124, 0.7079], ["Al", 0.2289, 0.8229, 0.3094], ["O", 0.8504, 0.7999, 0.3953], ["Tm", 0.7569, 0.8887, 0.3521], ["O", 0.2244, 0.3222, 0.5912], ["O", 0.5257, 0.4782, 0.3101], ["O", 0.2731, 0.5382, 0.2774], ["O", 0.4583, 0.8226, 0.6326], ["Al", 0.9805, 0.3682, 0.6752], ["Al", 0.0713, 0.8933, 0.6473], ["O", 0.6033, 0.2232, 0.4604], ["Tm", 0.0508, 0.1061, 0.7333], ["O", 0.1976, 0.609, 0.7843], ["O", 0.1742, 0.1083, 0.5427], ["O", 0.6379, 0.2676, 0.8725], ["O", 0.9456, 0.2302, 0.7148], ["Tm", 0.1087, 0.5281, 0.3251], ["Tm", 0.9519, 0.9422, 0.4528], ["O", 0.5156, 0.4258, 0.5335], ["H", 0.9288, 0.9764, 0.2621], ["H", 0.7777, 0.2132, 0.2364], ["H", 0.4031, 0.8962, 0.2326], ["H", 0.4787, 0.6337, 0.2063], ["H", 0.6325, 0.3081, 0.9047], ["H", 0.1592, 0.0675, 0.899], ["H", 0.3841, 0.6495, 0.8953], ["H", 0.0469, 0.3331, 0.846]]}, "definitions": "The barrier for holes is the channel's valence edge less the insulator's, and that for electrons is the insulator's conduction edge less the channel's. By our own rule, the glass's valence edge passes over one filled level for every 20 anions, which in oxides usually puts it 0.2 to 0.7 eV under the highest, and with nitrogen can put it further. Its conduction edge passes over up to as many empty levels that are spread over fewer than ten atoms.", "run_times": ["r²SCAN and HSE06 on the channel in our DFT code, 2 runs (3 to 12 atoms): 24 to 45 s each on 16 vCPUs (AMD EPYC, Intel Xeon).", "melt, quench and vibrations of the glass with PET-MAD, 6 runs (115 atoms): 1,409 to 2,331 s each on 4 vCPUs (AMD EPYC, Intel Xeon).", "r²SCAN relaxation of the glass in our DFT code, 6 runs (115 atoms): 147 to 387 s each on 16 vCPUs (AMD EPYC).", "levels of the glass in our DFT code, once with HSE06 and twice with dielectric-dependent PBE0, 6 runs (115 atoms): 240 to 818 s each on 16 vCPUs (AMD EPYC, Intel Xeon).", "melt and quench of the film with PET-MAD, 16 runs (147 atoms): 2,008 to 3,224 s each on 4 vCPUs (AMD EPYC).", "relaxation of the sheet on the film with PET-MAD and D3, 16 runs (183 atoms): 405 to 736 s each on 4 vCPUs (AMD EPYC, Intel Xeon).", "r²SCAN+rVV10 relaxation of the stack in our DFT code, 16 runs (183 atoms): 72 to 157 s each on 16 vCPUs (AMD EPYC)."]}